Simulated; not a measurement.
{"formula": "C28H20CuN6O8S2", "space_group": "P-1", "property": "Bader charges", "method": {"name": "r²SCAN+rVV10, with Bader's analysis of the density", "program": "our DFT code", "known_error": "In our tests on over 100 crystals, our DFT code's and VASP's mean charges of an element differed by 0.01 e in the median, and by about 0.3 e at most, in perchlorates, where our DFT code's match a calculation with all the electrons."}, "notes": ["Sites are numbered by element in the order of the structure's list, and are given only where an element's atoms differ by 0.05 e or more.", "A Bader charge is not an oxidation state: in a salt it's usually smaller, and in an alloy it also counts how the atoms share the space.", "Our own script averages the atoms' charges, and gives any maximum of the density on a bond between two like atoms of a non-metal or metalloid to those atoms.", "The remaining notes are on the crystal's structure and ground state.", "Without a U, the gap in r²SCAN+rVV10 of a compound with moments on an open d shell can be several times too narrow.", "r²SCAN+rVV10 can choose the wrong magnetic order, or give one to a crystal that really has none."], "caution": "The crystal's structure or ground state is in some doubt; see the notes after the results.", "structure": {"cell": {"a": 7.233, "b": 9.105, "c": 11.326, "alpha": 89.1, "beta": 74.47, "gamma": 76.21}, "sites": [["Cu", "1a", 0, 0, 0], ["C", "2i", 0.0554, 0.7677, 0.5682], ["C", "2i", 0.0484, 0.6936, 0.8902], ["C", "2i", 0.0448, 0.4623, 0.7862], ["C", "2i", 0.0504, 0.4148, 0.1314], ["C", "2i", 0.0683, 0.8502, 0.3277], ["C", "2i", 0.0776, 0.895, 0.1989], ["C", "2i", 0.1133, 0.1236, 0.5842], ["C", "2i", 0.1151, 0.1663, 0.466], ["C", "2i", 0.235, 0.7396, 0.4786], ["C", "2i", 0.2414, 0.78, 0.359], ["C", "2i", 0.2433, 0.4466, 0.725], ["C", "2i", 0.2478, 0.6761, 0.8292], ["C", "2i", 0.2523, 0.2061, 0.9837], ["C", "2i", 0.3435, 0.5524, 0.7471], ["O", "2i", 0.0804, 0.0233, 0.8197], ["O", "2i", 0.2343, 0.8503, 0.1155], ["O", "2i", 0.3046, 0.1294, 0.2645], ["O", "2i", 0.4555, 0.1215, 0.4068], ["N", "2i", 0.07, 0.1893, 0.0275], ["N", "2i", 0.3051, 0.1373, 0.3726], ["N", "2i", 0.3948, 0.1127, 0.9007], ["H", "2i", 0.0343, 0.6188, 0.2301], ["H", "2i", 0.0469, 0.7398, 0.6623], ["H", "2i", 0.2484, 0.0684, 0.607], ["H", "2i", 0.319, 0.3509, 0.66], ["H", "2i", 0.3262, 0.7577, 0.8459], ["H", "2i", 0.3694, 0.6879, 0.5036], ["H", "2i", 0.3809, 0.7584, 0.2884], ["H", "2i", 0.3633, 0.0272, 0.8604], ["H", "2i", 0.4988, 0.5383, 0.6997], ["H", "2i", 0.4615, 0.8808, 0.1146], ["S", "2i", 0.2951, 0.3678, 0.0424]], "relaxed_in": "r²SCAN+rVV10", "starting_structure": "a measured one from the Crystallography Open Database"}, "values": {"mean_charges_e": {"Cu": 1.16, "C": 0.23, "O": -0.86, "N": -0.76, "H": 0.17, "S": 0.28}, "charges_of_unlike_sites_e": {"C1": 0.01, "C2": 0.45, "C3": 0.0, "C4": -0.22, "C5": -0.01, "C6": 1.72, "C7": 0.01, "C8": 0.21, "C9": 0.0, "C10": -0.04, "C11": -0.04, "C12": 0.0, "C13": 1.13, "C14": -0.03, "O1": -1.21, "O2": -1.27, "O3": -0.49, "O4": -0.49, "N1": -1.31, "N2": 0.36, "N3": -1.33, "H1": 0.07, "H2": 0.13, "H3": 0.15, "H4": 0.04, "H5": 0.08, "H6": 0.08, "H7": 0.09, "H8": 0.48, "H9": 0.04, "H10": 0.53}, "mean_basin_volumes_Å3": {"Cu": 10.6, "C": 10.0, "O": 16.6, "N": 12.1, "H": 5.7, "S": 26.9}}, "ground_state": {"method": "r²SCAN+rVV10", "program": "our DFT code", "energy_above_hull_meV_per_atom": 314, "magnetic_order": "ferromagnetic", "kind_of_order_is_decided_in_this_method": false}, "notes_on_the_results": {"notes": ["The basins leave out 5% of the cell, where the density is under 0.001 electrons per bohr³.", "The remaining notes are on the crystal's structure and ground state.", "Its volume ends 5% smaller than in the measured structure from which it began. The calculation leaves out thermal and zero-point expansion.", "The magnetic order is undecided, since the lowest states are too close to rank with confidence. The spins lie 7.2 Å or more apart and hardly couple, so they would be paramagnetic at all but the lowest temperatures."]}, "run_times": {"this_property": ["Our DFT code, r²SCAN+rVV10 single point with Bader charges (65 atoms, 72 k-points, spin-polarised): 3.0 min on 16 vCPUs (Intel Xeon)."]}}